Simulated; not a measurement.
{"formula": "V2NiPt3", "space_group": "Cmmm", "property": "magnetic ground state among collinear orders", "method": {"name": "r²SCAN", "program": "dft", "known_error": "On metals of V to Ni other than oxides and halides in our tests, it told rightly whether a magnet has a net moment or is an antiferromagnet in 82 of 96, made strong magnets' net moments 14% too large on average, and gave moments to 13 of 22 that have no magnetic order. Its competing phases and elements may have used any of our builds. Put on one zero, their energies agreed within 0.13 meV per atom in nine of ten, but about one magnetic run in fifty ended in another state."}, "notes": ["The moments are spins alone, and a site's is that within a sphere whose radius is about 0.4 of its atom's shortest bond.", "The values with spin–orbit coupling rest on a further run, with no atom moved and the spins started along c. All the others leave it out.", "Plain r²SCAN's moments in the antiferromagnetic metals that we tested were about right where the measured ones are large, but 1 to 2 μB too high where those are about 2 μB or less. Plain r²SCAN also gives moments, small or large, to many metals that have no magnetic order.", "r²SCAN's large moments on V made several metals' volumes over 5% too large in our tests."], "caution": "Some of these results are doubtful; see the notes after them.", "structure": {"cell": {"a": 3.858, "b": 11.492, "c": 3.771}, "sites": [["V", "4i", 0, 0.333, 0], ["Ni", "2a", 0, 0, 0], ["Pt", "2c", 0.5, 0, 0.5], ["Pt", "4j", 0, 0.166, 0.5]], "relaxed_in": "r²SCAN", "starting_structure": "a calculated one from the Alexandria database"}, "values": {"magnetic_order": "antiferromagnetic", "kind_of_order_is_decided_in_this_method": true, "net_moment_μB_per_formula_unit": 0.0, "site_moments_μB": {"V": [1.59, -1.59], "Ni": [0.42, -0.42]}, "with_spin_orbit": {"sizes_of_spin_moments_μB": {"V": 1.56, "Ni": 0.4}}, "without_it_on_the_same_k_points": {"sizes_of_spin_moments_μB": {"V": 1.59, "Ni": 0.44}}, "list_of_orders": [{"order": "the ground state's order (spins opposed in half of the V–V pairs at 2.74 Å, all at 3.76 Å and all at 3.81 Å)", "energy_meV_per_magnetic_atom": -5.9}, {"order": "parallel spins", "energy_meV_per_magnetic_atom": 0}, {"order": "spins opposed in half of the V–V pairs at 2.74 Å, all at 3.76 Å and none at 3.81 Å", "energy_meV_per_magnetic_atom": 1.5}, {"order": "spins opposed in none of the V–V pairs at 2.74 Å, none at 3.76 Å and all at 3.81 Å", "energy_meV_per_magnetic_atom": 2.6}, {"order": "spins opposed in all of the V–V pairs at 2.74 Å, none at 3.76 Å and none at 3.81 Å", "energy_meV_per_magnetic_atom": 34}]}, "ground_state": {"method": "r²SCAN", "program": "dft", "energy_above_hull_meV_per_atom": 60}, "notes_on_the_results": {"notes": ["By their coarse meshes of k-points, the list's energies can be several meV off.", "Spins are opposed in half of the V–V pairs at 2.71 Å and in all at 3.77 Å.", "This is the lowest state found from 14 collinear starts. The list's distances and energies, per V, are from rougher runs with fewer k-points, on the structure relaxed from parallel spins. With the two compared states relaxed and with the full k-points, this state lies 9.6 meV per V below parallel spins. The list leaves out further states, from +6.8 up."]}}